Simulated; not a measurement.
{"reaction": "ZnH(OEt) → ZnH(OH) + C2H4", "what": "Loss of an alkene from OEt in ethoxohydridozinc, in the gas", "ligands": {"OEt": "ethoxo", "OH": "hydroxo"}, "about": "Each species is calculated as one uncharged molecule in vacuum, in its lowest form found, whatever its form in a real solid, liquid or vapour. Molecules are chosen to fill series, and some have never been made.", "series": ["Loss of an alkene from OEt in MH(OEt), in the gas", "Loss of an alkene from X in ZnHX, in the gas", "Loss of an alkene from OEt in Zn(OEt)Z, in the gas"], "method": {"program": "The DFT code, in Gaussian basis sets, with all electrons and scalar relativity (X2C).", "structures": "Shapes, conformers and spins were searched with the learned potential OrbMol-v2. The lowest few of each spin were then relaxed in PBE0-D3(BJ), which also gave the harmonic vibrations. That used x2c-TZVPPall on C and H, and the energies' basis on other atoms.", "energies": "Single points on those structures, each with a search for lower electronic states, in x2c-TZVPPall (quadruple zeta from K on) with added diffuse functions, and with no counterpoise correction. Open shells are unrestricted, and so is a singlet where that lowers it. Each species has the spin that is lowest in ωB97M-V, which is the main method. ωB97M(2) is a double hybrid.", "CCSD(T)": "On restricted Hartree–Fock orbitals, in x2c-TZVPPall, plus MP2's change on going to x2c-QZVPPall with added diffuse functions. Hf to Hg instead have cc-pwCVTZ-PP and cc-pwCVQZ-PP, with core potentials. The valence is correlated, with any shells just under it, and the rest is frozen. It isn't extrapolated to a complete basis.", "thermal_terms": "An ideal gas at 1 bar, of rigid rotors with PBE0-D3(BJ)'s unscaled harmonic vibrations. The entropy of modes under about 100 cm⁻¹ is damped by Grimme's formula. Only one conformer counts, so entropies and free energies of floppy molecules are rough. All the methods share these terms, and the spin–orbit shift.", "charges_and_bond_orders": "Intrinsic charges and spin populations come from the DFT code's own form of intrinsic atomic orbitals, and bond orders are Wiberg–Mayer indices in similar orbitals.", "spin_orbit_coupling": "Only degenerate radicals' first-order lowering is counted, from their PBE0 orbitals, or for a free atom from the DFT code's built-in PBE atom."}, "check_against_measurements": "This kind of step is unchecked, as the check had no such case. On 16 measured enthalpies of reductive elimination (of H2, CH4, SiH4 or a halogen, mostly from groups 13 and 14), ωB97M-V is off by a mean of 11 kJ/mol (3.7%), and passes the marks that were set beforehand.", "check_of_the_search": "Of 139 random reactions that were searched again, with 2.5 times the effort and other random starts, 0 of 263 species and 2 of 32 saddles came out over 4 kJ/mol lower. The largest fall in a barrier was 41 kJ/mol (13%). The reaction enthalpies moved by a mean of 0.1 kJ/mol (0.04%). That leaves out 1 whose repeat hadn't ended.", "products_less_reactants": {"enthalpy_at_298_K_kJ_per_mol": {"ωB97M-V": 47.5, "PBE0-D3(BJ)": 61.4, "r²SCAN-D4": 56.4, "ωB97M(2)": 49.8, "CCSD(T)": 47.4}, "agreement": "The 5 values agree on its sign. They span 14 kJ/mol, or 30% of ωB97M-V's.", "its_parts_kJ_per_mol": {"ωB97M-V electronic energy": 59.2, "spin–orbit shift": 0.0, "PBE0-D3(BJ) zero-point energy": -15.6, "heating to 298 K": 3.8}, "PBE0-D3(BJ)_entropy_at_298_K_J_per_mol_K": 140, "ωB97M-V_Gibbs_energy_at_1_bar_kJ_per_mol": {"298 K": 6, "500 K": -24, "700 K": -54}, "D3(BJ)_dispersion's_part_of_PBE0's_value_kJ_per_mol": 6.5}, "barrier": {"path": "One step, in the reactant's spin, in which a hydrogen moves from the alkyl group's second carbon to the ligand's donor atom, whose bond to that group breaks. No other mechanism was searched, and one may be faster.", "search": "It's the lowest found in 24 tries with the learned potential OrbMol-v2, refined in PBE0-D3(BJ). It was followed downhill to both sides in PBE0-D3(BJ) too.", "check_against_measurements": "This kind of step is unchecked, as the check had no such case. A check on 9 measured activation energies (of β-hydride elimination from alkyls of B, Al and Ga, and of the decay of SiH4, Si2H6 and GeH4) missed its marks, as only 5 gave a saddle in PBE0. With ωB97M-V added for such saddles, 9 of the same cases give one, and ωB97M-V is off by a mean of 10 kJ/mol (6.3%), and most on Si2H6, whose saddle lies under its products. Its changes between like molecules are 83% off, and too few are clear for a verdict.", "from_the_separate_reactants_to_the_saddle_without_tunnelling": {"enthalpy_at_298_K_kJ_per_mol": {"ωB97M-V": 252.5, "PBE0-D3(BJ)": 247.2, "r²SCAN-D4": 238.7, "ωB97M(2)": 254.2, "CCSD(T)": 255.5}, "agreement": "The 5 values agree on its sign. They span 17 kJ/mol, or 7% of ωB97M-V's.", "its_parts_kJ_per_mol": {"ωB97M-V electronic energy": 273.2, "spin–orbit shift": 0.0, "PBE0-D3(BJ) zero-point energy": -21.0, "heating to 298 K": 0.3}, "PBE0-D3(BJ)_entropy_at_298_K_J_per_mol_K": 2, "ωB97M-V_Gibbs_energy_at_1_bar_kJ_per_mol": {"298 K": 252, "500 K": 251, "700 K": 250}, "D3(BJ)_dispersion's_part_of_PBE0's_value_kJ_per_mol": 0.6}, "saddle_in_PBE0-D3(BJ)": {"imaginary_wavenumber_cm⁻¹": 1626, "breaking": [{"bond": "C–H", "length_Å": 1.533, "order": 0.35}, {"bond": "O–C", "length_Å": 1.709, "order": 0.6}], "forming": [{"bond": "O–H", "length_Å": 1.152, "order": 0.47}], "moving_hydrogen's_intrinsic_charge_e": 0.34, "centre's_intrinsic_charge_e": 1.16, "atoms_Å": "Zn 0.000 0.000 0.000; H -0.977 0.083 1.140; C 2.247 0.375 -3.380; C 2.460 0.781 -2.031; O 1.145 -0.093 -1.378; H 1.847 1.104 -4.075; H 2.920 -0.360 -3.804; H 1.153 -0.264 -2.517; H 3.283 0.353 -1.468; H 2.224 1.800 -1.739"}}, "rates": {"method": "Transition-state theory for this one path, with no tunnelling or recrossing. It's capped where the step or its reverse would outrun the collisions of hard spheres 5 Å across. It's the forward rate alone, in the high-pressure limit, so a small molecule at a reactor's pressure can be far slower, and a surface far faster. The rates aren't checked against measurements, and an error of 10 kJ/mol changes one 8-fold at 300 °C. The methods share their entropies, whose error can be tenfold too, and isn't in the spread.", "200 °C": {"log10_of_the_rate_per_s": {"ωB97M-V": -14.7, "PBE0-D3(BJ)": -14.2, "r²SCAN-D4": -13.2, "ωB97M(2)": -14.9, "CCSD(T)": -15.1}, "spread_across_methods_in_powers_of_ten": 1.9, "in_ωB97M-V": {"set_by": "the saddle", "ΔH_kJ_per_mol": 253, "log10_of_the_prefactor_of_exp(−ΔH/RT)_per_s": 13.2}}, "300 °C": {"log10_of_the_rate_per_s": {"ωB97M-V": -9.8, "PBE0-D3(BJ)": -9.3, "r²SCAN-D4": -8.5, "ωB97M(2)": -9.9, "CCSD(T)": -10.0}, "spread_across_methods_in_powers_of_ten": 1.5, "in_ωB97M-V": {"set_by": "the saddle", "ΔH_kJ_per_mol": 254, "log10_of_the_prefactor_of_exp(−ΔH/RT)_per_s": 13.4}}, "400 °C": {"log10_of_the_rate_per_s": {"ωB97M-V": -6.2, "PBE0-D3(BJ)": -5.8, "r²SCAN-D4": -5.2, "ωB97M(2)": -6.4, "CCSD(T)": -6.5}, "spread_across_methods_in_powers_of_ten": 1.3, "in_ωB97M-V": {"set_by": "the saddle", "ΔH_kJ_per_mol": 254, "log10_of_the_prefactor_of_exp(−ΔH/RT)_per_s": 13.5}}}, "species": [{"species": "ZnH(OEt)", "name": "ethoxohydridozinc", "formula": "C2H6OZn", "spin": "singlet", "starts_relaxed": {"by the learned potential": 32, "by DFT, until clearly higher": 3}, "in_PBE0-D3(BJ)": {"bonds_to_the_centre": [{"ligand": "H", "count": 1, "distances_Å": {"Zn–H": 1.495}, "bond_order": 0.68, "relaxed_force_constant_N_per_m": 244, "ligand's_intrinsic_charge_e": -0.44}, {"ligand": "OEt", "count": 1, "distances_Å": {"Zn–O": 1.762}, "bond_order": 0.38, "relaxed_force_constant_N_per_m": 345, "ligand's_intrinsic_charge_e": -0.76}], "angles_degrees": {"H–Zn–O": [175]}, "centre's_charge_e": {"intrinsic": 1.2, "Bader": 0.94}, "dipole_moment_D": 1.18, "highest_filled_level_eV": -7.25, "orbital_gap_eV": 6.89, "zero_point_energy_kJ_per_mol": 199.9, "entropy_at_298_K_J_per_mol_K": 330, "strongest_harmonic_infrared_bands_[cm⁻¹,km/mol]": [[484, 61], [513, 68], [1185, 206], [2043, 90], [2990, 91]], "atoms_Å": "Zn 0.000 0.000 0.000; H -0.856 -1.209 -0.200; C 1.390 1.969 -1.942; C 1.603 2.298 -0.479; O 0.997 1.396 0.400; H 1.884 2.696 -2.592; H 1.797 0.981 -2.180; H 0.323 1.975 -2.188; H 2.681 2.326 -0.271; H 1.219 3.307 -0.278"}}, {"species": "ZnH(OH)", "name": "hydrido(hydroxo)zinc", "formula": "H2OZn", "spin": "singlet", "starts_relaxed": {"by the learned potential": 24, "by DFT, until clearly higher": 3}, "in_PBE0-D3(BJ)": {"bonds_to_the_centre": [{"ligand": "H", "count": 1, "distances_Å": {"Zn–H": 1.496}, "bond_order": 0.68, "relaxed_force_constant_N_per_m": 244, "ligand's_intrinsic_charge_e": -0.44}, {"ligand": "OH", "count": 1, "distances_Å": {"Zn–O": 1.765}, "bond_order": 0.4, "relaxed_force_constant_N_per_m": 359, "ligand's_intrinsic_charge_e": -0.76}], "angles_degrees": {"H–Zn–O": [176]}, "centre's_charge_e": {"intrinsic": 1.2, "Bader": 0.94}, "dipole_moment_D": 1.47, "highest_filled_level_eV": -8.3, "orbital_gap_eV": 7.69, "zero_point_energy_kJ_per_mol": 50.2, "entropy_at_298_K_J_per_mol_K": 251, "strongest_harmonic_infrared_bands_[cm⁻¹,km/mol]": [[486, 65], [500, 57], [683, 96], [744, 53], [2044, 79]], "atoms_Å": "Zn 0.000 0.000 0.000; H -0.457 0.548 -1.314; O 0.541 -0.758 1.499; H 0.675 -0.186 2.254"}}, {"species": "C2H4", "name": "ethylene", "formula": "C2H4", "smiles": "C=C", "spin": "singlet"}], "run_times": ["search over shapes, conformers and spins, with the learned potential OrbMol-v2, 3 runs (4 to 10 atoms): 14 to 49 s each on 4 vCPUs (AMD EPYC).", "PBE0-D3(BJ) relaxations and vibrations, in the DFT code, 3 runs (4 to 10 atoms): 10 to 170 s each on 4 vCPUs (AMD EPYC).", "single points in four functionals, with PBE0's charges and bond orders, in the DFT code, 4 runs (4 to 10 atoms): 17 to 96 s each on 4 vCPUs (AMD EPYC).", "CCSD(T) in a triple-zeta basis, and MP2 in a quadruple-zeta one, in the DFT code, 2 runs (10 atoms): 43 to 65 s each on 8 vCPUs (AMD EPYC).", "CCSD(T) in a triple-zeta basis, and MP2 in a quadruple-zeta one, in the DFT code, 2 runs (4 to 6 atoms): 5 to 15 s each on 4 vCPUs (AMD EPYC).", "search for the saddle point, with the learned potential OrbMol-v2 (10 atoms): 115 s on 4 vCPUs (AMD EPYC).", "PBE0-D3(BJ) saddle search and vibrations, in the DFT code (10 atoms): 227 s on 4 vCPUs (AMD EPYC)."]}